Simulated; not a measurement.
{"formula": "LiTlPdF6", "space_group": "P4_2nm", "property": "magnetic ground state among collinear orders", "method": {"name": "r²SCAN", "program": "dft", "known_error": "On insulators without a U in our tests, it told rightly whether a magnet has a net moment or is an antiferromagnet in 124 of 135, missed measured ordered moments by 0.4 μB on average, and gave an order to 9 of 22 that really have none. Its competing phases and elements may have used any of our builds. Put on one zero, their energies agreed within 0.13 meV per atom in nine of ten, but about one magnetic run in fifty ended in another state."}, "notes": ["The moments are spins alone, and a site's is that within a sphere whose radius is about 0.4 of its atom's shortest bond.", "A label such as F1 counts that element's sites, in the structure's order.", "The values with spin–orbit coupling rest on a further run, with no atom moved and the spins started along c. All the others leave it out."], "caution": "Some of these results are doubtful; see the notes after them.", "values": {"magnetic_order": "antiferromagnetic", "kind_of_order_is_decided_in_this_method": true, "net_moment_μB_per_formula_unit": 0.0, "site_moments_μB": {"Pd": [1.42, -1.42], "F1": [0.06, -0.06], "F2": [0.06, -0.06], "F3": [0.07, -0.07]}, "with_spin_orbit": {"sizes_of_spin_moments_μB": {"Pd": 1.41}}, "without_it_on_the_same_k_points": {"sizes_of_spin_moments_μB": {"Pd": 1.42}}, "list_of_orders": [{"order": "the ground state's order (spins opposed in half of the Pd–Pd pairs at 4.92 Å and half at 6.07 Å)", "energy_meV_per_magnetic_atom": -5.0}, {"order": "spins opposed in all of the Pd–Pd pairs at 4.92 Å and half at 6.07 Å", "energy_meV_per_magnetic_atom": -0.8}, {"order": "parallel spins", "energy_meV_per_magnetic_atom": 0}, {"order": "spins opposed in none of the Pd–Pd pairs at 4.92 Å and half at 6.07 Å", "energy_meV_per_magnetic_atom": 0.6}]}, "structure": {"cell": {"a": 4.923, "c": 9.941}, "sites": [["Li", "2a", 0, 0, 0], ["Tl", "2a", 0, 0, 0.3331], ["Pd", "2a", 0, 0, 0.6668], ["F", "4c", 0.1884, 0.1884, 0.8412], ["F", "4c", 0.1905, 0.1905, 0.1595], ["F", "4c", 0.2037, 0.2037, 0.5002]], "relaxed_in": "r²SCAN", "starting_structure": "a calculated one from the Alexandria database"}, "ground_state": {"method": "r²SCAN", "program": "dft", "energy_above_hull_meV_per_atom": 35}, "notes_on_the_results": {"notes": ["By their coarse meshes of k-points, the list's energies can be several meV off.", "Spins are opposed in half of the Pd–Pd pairs at 4.92 Å and in half at 6.07 Å. The spins form (100) layers 2.5 Å apart, two up and two down.", "This is the lowest state found from eight collinear starts. The list's distances and energies, per Pd, are from rougher runs with fewer k-points, on the structure relaxed from parallel spins. With the full k-points, and relaxed only where that promised a gain, this state lies 5.0 meV per Pd below parallel spins. Relaxing this order promised next to no gain, so its structure is the one to which the parallel start relaxed. The list leaves out further states, from +1.1 up.", "Without a U, the gap in r²SCAN of a compound with moments on an open d shell can be several times too narrow."]}}